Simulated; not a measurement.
{"formula": "Ba3Cu2O5", "space_group": "Immm", "property": "relaxed structure and formation energy", "method": {"name": "r²SCAN", "program": "dft", "known_error": "On oxides and halides in our tests, it missed measured formation enthalpies by 0.07 eV per atom and volumes by 1% on average. Its competing phases and elements may have used any of our builds. Put on one zero, their energies agreed within 0.13 meV per atom in nine of ten, but about one magnetic run in fifty ended in another state."}, "notes": ["A learned potential took the relaxation's first steps, and DFT finished it. No distortion of lower symmetry was looked for, except any that an order of spins or orbitals brings, so the crystal may be unstable against one.", "The hull is built from a list of measured and predicted phases of these elements, in the same method. Most of those were relaxed by a learned potential and then loosely by DFT, which in a few left the potential's cell as it was.", "In our tests the cohesive energies of 22 transition metals missed by 0.4 eV per atom on average, and a compound carries its elements' errors in proportion.", "A label such as Ba1 counts that element's sites, in the structure's order.", "The formation energy is relative to bcc Ba, fcc Cu and O₂ molecules.", "Our list of phases has no other structure of this formula, so none was compared.", "Its gap is called direct or indirect in the zone of the magnetic cell, which is twice as large as the crystal's primitive cell and folds its bands.", "r²SCAN can choose the wrong magnetic order, or give one to a crystal that really has none."], "caution": "Some of these results are doubtful; see the notes after them.", "values": {"formation_energy_eV_per_atom": -2.033, "energy_above_hull_meV_per_atom": 26, "cohesive_energy_eV_per_atom": 4.84, "band_gap_eV": 0.9, "gap_is_direct": false, "least_direct_gap_eV": 1.07, "density_g_per_cm3": 6.33, "volume_Å3_per_atom": 16.24, "magnetic_order": "antiferromagnetic", "kind_of_order_is_decided_in_this_method": true, "net_moment_μB_per_formula_unit": 0.0, "dimensions_of_bonding": 3, "is_polar": false, "nearest_neighbours_Å": {"Cu–O": 1.93, "Ba–O": 2.67}, "neighbours": {"Ba1": "8 O (4 at 2.76 and 4 at 2.78 Å) [distorted BaO₈ cube]", "Ba2": "7 O (2 at 2.67, 1 at 2.73 and 4 at 2.78 Å)", "Cu": "4 O (1 at 1.93, 1 at 1.96 and 2 at 2.03 Å) [CuO₄ square]", "O1": "2 Cu at 1.96 Å (180° apart) and 4 Ba at 2.78 Å", "O2": "1 Cu at 1.93 Å and 5 Ba (1 at 2.73 and 4 at 2.78 Å)", "O3": "2 Cu at 2.03 Å (178° apart) and 4 Ba (2 at 2.67 and 2 at 2.76 Å)"}, "shortest_distances_of_other_pairs_Å": {"Ba–Cu": 3.38, "Ba–Ba": 3.81, "Cu–Cu": 3.81}, "lowest_mixture_of_other_formulas": [{"formula": "Ba2CuO3", "space_group": "Immm", "share_of_atoms": 0.6, "formation_energy_eV_per_atom": -2.188, "structure_is_from": "the Materials Project"}, {"formula": "BaCuO2", "space_group": "Cmcm", "share_of_atoms": 0.4, "formation_energy_eV_per_atom": -1.864, "structure_is_from": "the Materials Project"}], "energy_above_that_mixture_meV_per_atom": 26}, "structure": {"cell": {"a": 3.806, "b": 4.063, "c": 21.003}, "sites": [["Ba", "2a", 0, 0, 0], ["Ba", "4i", 0, 0, 0.1845], ["Cu", "4i", 0, 0, 0.4065], ["O", "2c", 0.5, 0.5, 0], ["O", "4i", 0, 0, 0.3147], ["O", "4j", 0.5, 0, 0.095]], "relaxed_in": "r²SCAN", "before_relaxation": {"source": "a calculated one, made by putting other elements into a structure from the Materials Project or the Crystallography Open Database and relaxing it with the learned potential PET-OMat", "space_group": "Immm", "cell": {"a": 3.853, "b": 4.12, "c": 21.192}, "sites": [["Ba", "2a", 0, 0, 0], ["Ba", "4i", 0, 0, 0.1842], ["Cu", "4i", 0, 0, 0.4066], ["O", "2c", 0.5, 0.5, 0], ["O", "4i", 0, 0, 0.3144], ["O", "4j", 0.5, 0, 0.0952]]}}, "notes_on_the_results": {"notes": ["Through its 8 O, Ba1 shares faces with 2 Ba, edges with 4 Ba and 8 Cu, and corners with 8 Ba. Through its 7 O, Ba2 shares faces with 2 Ba, edges with 7 Ba and 4 Cu, and corners with 6 Ba and 1 Cu. Through its 4 O, Cu shares edges with 8 Ba, and corners with 1 Ba and 3 Cu (Cu–O–Cu 178 to 180°).", "Without a U, the gap in r²SCAN of a compound with moments on an open d shell can be several times too narrow."]}, "run_times": {"relaxation_and_ground_state": ["The learned potential PET-MAD, first guess at the structure, which DFT may not use (10 atoms): 9 s on 4 vCPUs (AMD EPYC).", "r²SCAN single point, 8 runs (10 atoms): from 9 s (160 k-points, light settings) to 22 s (640 k-points) on 4 vCPUs (AMD EPYC), summing to 1.9 min.", "r²SCAN single point, 9 runs (20 atoms, spin-polarised): from 8 s (100 k-points, light settings) to 16 s (135 k-points) on 16 vCPUs (AMD EPYC), summing to 1.8 min.", "r²SCAN relaxation, 4 runs: from 10 s (10 atoms, 240 k-points, 5 steps) to 14 s (10 atoms, 240 k-points, spin-polarised, 5 steps) on 16 vCPUs (AMD EPYC), summing to 46 s.", "r²SCAN single point with band energies, 3 runs (20 atoms, 135 k-points, spin-polarised): from 19 s (bands at 30 k-points) to 33 s (bands at 152 k-points) on 16 vCPUs (AMD EPYC), summing to 82 s.", "Together these used 71 vCPU-minutes."]}}